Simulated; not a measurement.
{"formula": "HfV2Fe9", "space_group": "R-3m", "property": "magnetocrystalline anisotropy and orbital moments", "method": {"name": "r²SCAN with spin–orbit coupling, in the projected form, by second variation, summed by tetrahedra, without the spins' canting", "program": "dft", "known_error": "On 20 ferromagnetic metals in our tests, given their measured structures and orders, it had the measured easy direction for 16 and the anisotropy constant within a factor of two for 10, but another order can reverse its sign. r²SCAN has no unique form for spins that can tilt. On 60 random magnets with small cells, in the DFT code but with smearing, older PAW data and coarser k-meshes, the spin–orbit part in its multicollinear form, which we trust less, differed from the projected form's by a median of 21%, and had the other sign for 6."}, "notes": ["In the calculated order, spins are parallel out to 2.46 Å, and opposed in all of the Fe3–V pairs at 2.77 Å and in none of the Fe2–Fe2 pairs at 2.80 Å. An element's sites are numbered as they come in the structure. The real crystal's pattern can be another.", "With so heavy an element, second variation can be a third off a self-consistent result.", "The anisotropy is for 0 K, and includes the dipolar energy. We haven't tested the orbital moments against measurements.", "The remaining notes are on the crystal's structure and ground state.", "r²SCAN puts the magnetic metals Cr, Fe and Co too low in energy beside many of their compounds, so one that has been made can seem unstable, most of all where that element is among its competing phases.", "r²SCAN can give a metal moments that are too large, or that the real one lacks, and can choose the wrong order."], "caution": "Some of these results are doubtful; see the notes after them.", "structure": {"cell": {"a": 4.844, "c": 23.366}, "sites": [["Hf", "3a", 0, 0, 0], ["V", "6c", 0, 0, 0.143], ["Fe", "3b", 0, 0, 0.5], ["Fe", "6c", 0, 0, 0.3329], ["Fe", "18h", 0.1659, 0.8341, 0.2475]], "relaxed_in": "r²SCAN", "starting_structure": "a calculated one from the Alexandria database"}, "values": {"anisotropy_constant_MJ_per_m3": 0.022, "anisotropy_energy_meV_per_magnetic_atom": 0.002, "easy_axis": "c", "direction_is_clear_of_the_k_point_error": false, "spin_magnetisation_T": 1.18, "orbital_moments_μB": {"spins along c": {"Hf": -0.026, "V": -0.05, "Fe1": 0.045, "Fe2": 0.048, "Fe3": 0.051}, "spins along a": {"Hf": -0.027, "V": -0.055, "Fe1": 0.052, "Fe2": 0.043, "Fe3": 0.047}}}, "ground_state": {"method": "r²SCAN", "program": "dft", "energy_above_hull_meV_per_atom": 119, "magnetic_order": "ferrimagnetic"}, "notes_on_the_results": {"notes": ["Spin–orbit coupling is added to the collinear state by second variation. In r²SCAN the spin moments within atomic spheres are Hf −0.40, V −2.29, Fe1 2.31, Fe2 2.62, Fe3 2.59 μB. The magnetic atoms are taken to be those of V, Fe1, Fe2 and Fe3.", "The easy axis comes out as c. Spins at right angles to it, along a, cost 0.0020 meV per magnetic atom more, so K = 0.022 MJ/m³, to within about 0.093 from the k-points and how they are summed. K is too near its error, so which direction is easier isn't settled.", "In meV per magnetic atom, the energy along a less that along c is made of −0.0233 from spin–orbit coupling in second variation with smearing, +0.0168 from removing the smearing and +0.0084 from the dipolar fields between the atoms (without a sample's shape). Half the change in each element's spin–orbit energy is Hf +0.0309, V −0.0011, Fe −0.0585. That splits what two elements cause together equally between them, and would add up to the first part if second order were exact. The shares leave out what removing the smearing adds, so they are at best a rough guide to which element causes the anisotropy.", "Orbital moments are means over a site's atoms, projected on orthogonalised (Löwdin) atomic orbitals, in second variation, and positive where parallel to the atom's spin.", "The anisotropy field 2|K|/M would be 0.046 T and the hardness 0.14, but no field, magnetic hardness or energy product is given as a value, since K's sign isn't settled.", "The dipolar part is summed over the spin density of the run without spin–orbit coupling. It leaves out each atom's field on itself, taking an atom to be all the points that lie nearest to it. With touching spheres as the atoms, it would be +0.0091 meV per magnetic atom, in place of +0.0084.", "In its projected form, r²SCAN sees the spin density only along the direction that is being tested, so a tilt of the spins away from that direction has no exchange field. Symmetry lets the spins cant when they lie along some of these directions. The projected form leaves out the energy of that canting, which can exceed the whole anisotropy, and reverse its sign.", "The finest k-mesh has 6,912 points. The directions' energies are summed on it by tetrahedra, which have no smearing but converge more slowly with the k-mesh. The density, the spin and orbital moments and the elements' shares have a Gaussian smearing of 0.1 eV. The PAW data and the cutoff, of 561 eV, are the defaults of the DFT code."]}, "run_times": {"this_property": ["r²SCAN single point (12 atoms, 256 k-points, spin-polarised): 70 s on 4 vCPUs (Intel Xeon).", "NumPy and SciPy, dipolar sum over the spin density: 14 s on 4 vCPUs (Intel Xeon).", "r²SCAN single point with force-theorem magnetic anisotropy, continued from the converged state, 2 runs (12 atoms, 256 k-points, spin-polarised): 17 min (2,048-point k-mesh for the non-self-consistent bands) and 36 min (6,912-point k-mesh for the non-self-consistent bands) on 4 vCPUs (Intel Xeon).", "Together these used 3.6 vCPU-hours."]}}